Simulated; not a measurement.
{"formula": "Y5Pt3", "space_group": "P6_3/mcm", "property": "surface energy and work function", "of": {"face": "(1 0 -1 1)", "termination": "half a plane of Y, with Pt at 0.69 Å beneath it as cut"}, "method": {"name": "r²SCAN on a slab", "program": "dft", "known_error": "In our r²SCAN tests, work functions were 0.2 eV too low on average and up to 0.7 (37 faces of 16 crystals), and five elements' mean surface energies within 21% of measurement; compounds' are untested."}, "notes": ["The surface stress is rough: in our test on one face of a metal, it went from 0.8 to 1.9 N/m with the mesh and the thickness.", "The cut leaves half of one plane on each side, and a face that ends in a whole plane can have very different values.", "The cut breaks 22.2 Y–Y (3.10 to 3.74 Å) and 19.8 Y–Pt (2.92 to 3.33 Å) bonds per nm², for the two new faces together.", "The slab is bare and stoichiometric. A learned potential (PET-OMat) chose its cut and starting positions, from which r²SCAN relaxed it, with its middle held. A reconstruction may have been missed, and no other thickness was tried.", "The values leave out spin–orbit coupling.", "The remaining notes are on the crystal's structure and ground state.", "A real form can lie above another if it is made at high pressure or temperature. DFT can also misrank two forms, as r²SCAN puts rutile above anatase, and hcp Co above bcc."], "structure": {"cell": {"a": 8.445, "c": 6.193}, "sites": [["Y", "4d", "1/3", "2/3", 0], ["Y", "6g", 0.248, 0, 0.25], ["Pt", "6g", 0.6055, 0, 0.25]], "relaxed_in": "r²SCAN", "starting_structure": "a calculated one from the Materials Project", "slab": {"atoms": 48, "thickness_A": 14.2, "surface_cell": {"a": 8.45, "b": 10.47, "gamma": 66.2}}}, "values": {"surface_energy_J_per_m2": 1.15, "work_function_eV": 3.14, "tensile_surface_stress_averaged_over_directions_N_per_m": 0.8, "outer_atoms_move_out_from_slab_middle_A": {"Y": -0.35}}, "ground_state": {"method": "r²SCAN", "program": "dft", "energy_above_hull_meV_per_atom": 41, "magnetic_order": "none"}, "notes_on_the_results": {"notes": ["Another cut of this face gives 1.1 J/m², as the mean of its two sides.", "The remaining notes are on the crystal's structure and ground state.", "The crystal lies 41 meV per atom above another structure of this formula, one from Alexandria in space group P4/ncc."]}, "run_times": {"this_property": ["The learned potential PET-OMat, first guess at the structure, which DFT may not use (16 atoms): 10 s on 4 vCPUs (AMD EPYC).", "The learned potential PET-OMat, screening and relaxations of candidate slabs, 3 runs (at most 112 atoms): from 98 s (1 face) to 4.3 min (12 faces) on 16 vCPUs (AMD EPYC), summing to 8.2 min.", "r²SCAN relaxation in a fixed cell, 5 runs (cell with vacuum): from 33 s (32 atoms, 25 k-points, 5 steps) to 4.1 min (48 atoms, 20 k-points, 8 steps) on 16 vCPUs (AMD EPYC), summing to 10 min.", "r²SCAN single point, 9 runs: from 12 s (16 atoms, 539 k-points) to 2.6 min (48 atoms, 42 k-points, cell with vacuum) on 16 vCPUs (AMD EPYC), summing to 10 min.", "Together these used 7.6 vCPU-hours.", "These runs were for 5 cuts of its faces together."]}}